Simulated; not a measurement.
{"formula": "NdCuOTe", "space_group": "P4/nmm", "property": "Seebeck coefficient against doping and temperature", "of": {"carriers": "electrons"}, "method": {"name": "Boltzmann equation at a constant relaxation time, on HSE06's bands without spin–orbit coupling, as our own script fitted them to its levels and r²SCAN's", "program": "Our DFT code and BoltzTraP2 26.3.1", "known_error": "In our only tests with gaps over 1 eV in r²SCAN, on three oxides and TiCoSb, whose gaps reach 2.2 eV, it fell short of all 14 measured coefficients, typically by a third. Those tests were with spin–orbit coupling."}, "notes": ["BoltzTraP2 interpolated the bands from 451 k-points that symmetry leaves distinct, and misses further points near the edges by about 2 meV.", "Each mass is that of one parabolic band with as many electrons and the same conductivity or Seebeck coefficient.", "The values without an axis are for grains of all orientations side by side.", "While one sign of carrier conducts, the coefficient depends on how the relaxation time changes with energy, and not on its length. The second set of values has scattering in proportion to the density of states, which in doped crystals missed measurements by more, nearly always falling short, and sometimes had the wrong sign.", "The highest power factor is sought among the dopings of 10¹⁷ to 10²¹ per cm³ that give the coefficient the carriers' own sign, and leave the Fermi level within 0.5 eV of the gap.", "Doping only moves the Fermi level in the static crystal's bands, which is crude at 10²¹ per cm³. Phonon drag and polarons are left out, and whether the crystal can be so doped or so heated isn't calculated.", "The remaining notes are on the crystal's structure and ground state.", "Nd is calculated as trivalent, with its 4f electrons held in the core, so their moment and levels are left out. Its PAW file is pslibrary's, regenerated with an added f projector that was set by agreement with VASP.", "r²SCAN puts Cu's and Ag's filled d levels too high, so such a compound's gap is typically 0.6 to 1.1 eV too narrow, and can close.", "With spin–orbit coupling a gap in r²SCAN is usually too narrow, so it needn't be nearer the real one than the gap without.", "The ground state's values with spin–orbit coupling are our DFT code's without it, plus the changes that VASP finds in r²SCAN, since our DFT code can't add it with our PAW files that hold 4f electrons in the core."], "caution": "Some of these results are doubtful; see the notes after them.", "structure": {"origin_choice": 2, "cell": {"a": 4.111, "c": 9.396}, "sites": [["Nd", "2c", 0.25, 0.25, 0.3771], ["Cu", "2a", 0.75, 0.25, 0], ["O", "2b", 0.75, 0.25, 0.5], ["Te", "2c", 0.25, 0.25, 0.8223]], "relaxed_in": "r²SCAN", "starting_structure": "a calculated one from the Materials Project"}, "values": {"net_doping_per_cm3": [1e+18, 1e+19, 1e+20, 1e+21], "seebeck_coefficient_microvolt_per_K": {"300 K": [-611, -413, -225, -75], "600 K": [-701, -503, -307, -124], "900 K": [-746, -548, -350, -159]}, "seebeck_coefficient_with_scattering_by_density_of_states_microvolt_per_K": {"300 K": [-546, -349, -168, -68], "600 K": [-658, -460, -268, -105], "900 K": [-710, -512, -316, -132]}, "seebeck_coefficient_by_axis_microvolt_per_K": {"a": {"300 K": [-593, -395, -207, -69], "600 K": [-689, -491, -296, -125], "900 K": [-747, -549, -352, -171]}, "c": {"300 K": [-641, -444, -252, -81], "600 K": [-716, -518, -320, -122], "900 K": [-746, -547, -348, -146]}}, "conductivity_over_relaxation_time_1e18_per_ohm_m_s": {"300 K": [0.035, 0.35, 3.5, 32], "600 K": [0.033, 0.33, 3.3, 32], "900 K": [0.032, 0.32, 3.2, 30]}, "conductivity_over_relaxation_time_by_axis_1e18_per_ohm_m_s": {"a": {"300 K": [0.033, 0.33, 3.1, 24], "600 K": [0.027, 0.27, 2.7, 24], "900 K": [0.025, 0.25, 2.5, 24]}, "c": {"300 K": [0.039, 0.39, 4.1, 49], "600 K": [0.045, 0.45, 4.5, 47], "900 K": [0.044, 0.44, 4.4, 43]}}, "fermi_level_above_the_conduction_band_bottom_eV": {"300 K": [-0.12, -0.06, 0.01, 0.13], "600 K": [-0.29, -0.17, -0.05, 0.12], "900 K": [-0.49, -0.31, -0.13, 0.1]}, "conductivity_mass_in_electron_masses": {"300 K": [0.8, 0.8, 0.81, 0.88], "600 K": [0.85, 0.85, 0.86, 0.89], "900 K": [0.89, 0.89, 0.89, 0.93]}, "seebeck_mass_in_electron_masses": {"300 K": [2.5, 2.5, 2.6, 2.6], "600 K": [2.5, 2.5, 2.5, 2.3], "900 K": [2.4, 2.4, 2.4, 2.2]}, "highest_power_factor_over_relaxation_time_1e10_W_per_m_K2_s": {"300 K": 22, "600 K": 51, "900 K": 77}, "doping_at_that_power_factor_per_cm3": {"300 K": 4e+20, "600 K": 6e+20, "900 K": 9e+20}, "seebeck_coefficient_at_that_power_factor_microvolt_per_K": {"300 K": -129, "600 K": -159, "900 K": -165}, "gap_of_these_bands_eV": 2.23}, "ground_state": {"method": "r²SCAN", "program": "our DFT code", "energy_above_hull_meV_per_atom": 23, "magnetic_order_without_4f_moments": "none"}, "notes_on_the_results": {"notes": ["The bands are r²SCAN's, corrected by a fit to HSE06's own levels at 78 k-points. Near the edges the fit misses a point that is left out of it by about 10 meV, on average.", "The bands have a gap of 2.23 eV, against a gap of 1.69 eV in r²SCAN. The 4f electrons of Nd are held in the core. That leaves out their moments, which would scatter the carriers, and their levels, which may lie in the gap and trap them.", "Within 0.3 eV of their bottom, the conduction bands have minima at a point near k = (0.4, 0.4, 0) (4 valleys). Here k is in the reciprocal axes of the conventional cell. Valleys with a barrier of under 15 meV between them count as one.", "These bands leave out spin–orbit coupling, which our DFT code can't give with the PAW files that we made to hold 4f in the core. It would change the coefficient wherever it splits or moves a band's edge. In VASP's r²SCAN, the bands have a gap of 1.46 eV with it, and a gap of 1.68 eV without.", "The remaining notes are on the crystal's structure and ground state.", "The ground state's band edges weren't searched for again with spin–orbit coupling, so its gap with that may be too wide."]}, "run_times": {"this_property": ["Our DFT code, r²SCAN single point with band energies, 9 runs (8 atoms, 64 k-points): from 9 s (bands at 5 k-points) to 43 s (bands at 161 k-points) on 4 vCPUs (Intel Xeon), summing to 3.2 min.", "Gaussian-process model of a hybrid's correction to the bands, 4 runs: 2 s each on 4 vCPUs (AMD EPYC), summing to 8 s.", "Our DFT code, HSE06 single point with band energies, 3 runs (8 atoms, 36 k-points, light settings): from 65 s (bands at 20 k-points) to 2.5 min (bands at 28 k-points) on 16 vCPUs, summing to 5.2 min.", "BoltzTraP2, band interpolation and Boltzmann transport (8 atoms, 8 bands, 451 irreducible k-points): 13 s on 4 vCPUs (AMD EPYC).", "BoltzTraP2, band interpolation and search for valleys (8 atoms, 8 bands, 451 irreducible k-points): 13 s on 4 vCPUs (AMD EPYC).", "Together these used 98 vCPU-minutes."]}}